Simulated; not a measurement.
{"formula": "LaRh3SiB", "space_group": "Cmcm", "property": "plasma frequency and Fermi velocity", "method": {"name": "r²SCAN", "program": "The DFT code and BoltzTraP2 26.3.1", "known_error": "In our tests on 28 metals, its plasma frequencies missed the measured ones by 13% in the median and were mostly too high, most of all in the magnets Fe and FeSn, at 1.7 and 2.6 times the measured."}, "notes": ["BoltzTraP2 interpolated the bands from 475 irreducible k-points. The sums over the Fermi surface are at 300 K, without spin–orbit coupling. The plasma frequency is Drude's, unscreened. All electrons are taken to have one mean free path λ, which isn't calculated. Correlations that make electrons heavier are left out."], "values": {"plasma_frequency_eV": 2.53, "rms_fermi_velocity_1e5_m_per_s": 4.12, "resistivity_times_mean_free_path_1e-16_ohm_m2": 33.3, "lowest_plasma_frequency_eV": 2.0, "highest_plasma_frequency_eV": 2.78, "resistivity_times_mean_free_path_along_best_axis_1e-16_ohm_m2": 26.4, "resistivity_times_mean_free_path_along_worst_axis_1e-16_ohm_m2": 54.7}, "structure": {"cell": {"a": 5.722, "b": 12.18, "c": 5.735}, "sites": [["La", "4c", 0, 0.2455, 0.25], ["Rh", "4c", 0, 0.7036, 0.25], ["Rh", "8e", 0.2523, 0, 0], ["Si", "4c", 0, 0.895, 0.25], ["B", "4c", 0, 0.5331, 0.25]], "relaxed_in": "r²SCAN", "starting_structure": "a calculated one from the Alexandria database"}, "ground_state": {"method": "r²SCAN", "program": "dft", "energy_above_hull_meV_per_atom": 68, "magnetic_order": "none"}, "notes_on_the_results": {"notes": ["The plasma frequency is 2.78 eV along b, 2.75 along c and 2.00 along a, with a root mean square of 2.53. On their own k-mesh, these sums have 0.24 states per eV and atom at the Fermi level.", "The resistivity times λ is 26.4 × 10⁻¹⁶ Ω m² along c, 29.4 along b and 54.7 along a, with a harmonic mean of 33.3."]}, "run_times": {"this_property": ["r²SCAN single point with band energies, 5 runs (12 atoms, 300 k-points): from 10 s (bands at 80 k-points) to 27 s (bands at 475 k-points) on 16 vCPUs, summing to 94 s.", "BoltzTraP2, band interpolation and Boltzmann transport, 3 runs (12 atoms, 4 bands): from 3 s (80 irreducible k-points) to 4 s (475 irreducible k-points) on 4 vCPUs (AMD EPYC), summing to 10 s.", "Together these used 26 vCPU-minutes."]}}